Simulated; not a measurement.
{"formula": "Sc2ZrZn5", "space_group": "Amm2", "property": "orbital make-up of the electronic states", "method": {"name": "r²SCAN, with Löwdin's projections of the states", "program": "our DFT code", "known_error": "In our tests on 61 crystals, our DFT code and VASP agreed within 0.05 eV on a centre and 1 point on a share nine times in ten, but another choice of orbitals often changes a share by 10 to 60% of itself, and typically moves a centre by 0.1 eV, or by 0.3 for an early metal's d and 0.7 for a metal's p."}, "notes": ["Our DFT code projects the states on free atoms' orbitals, made orthogonal by Löwdin's method, and our own script averages over energy, so counts and shares are approximate.", "A shell's centre is the mean energy of the middle 80% of its filled states, over all its element's atoms, and its marks are the means around their 10% and 90% points. Its count includes its share of the bonds, so a formally empty shell has one too.", "In our tests against measurement (in arXiv:1505.05245 and arXiv:2007.11150), r²SCAN put the d states of Zn and Cd 1.6 to 3.2 eV too high.", "Energies are from the Fermi level, and states are counted down to −17 eV. A shell may have gaps between its marks, so its centre is a mean and needn't be a level. Weight in a distant band can pull a mark far out, and the centre too.", "Densities of states are of both spins, and are converged to about 5%, except beside narrow peaks and in dips. Those at the Fermi level are averaged over about 0.1 eV, so beside a steep edge they take in its tail.", "The rest of the states lies in shells that aren't named, such as most elements' outer s, or in no orbital, as between the atoms. Most metals' empty p shells aren't projected on, so their neighbours' counts and shares take in part of that weight.", "The d shell of Sc is wide enough to take in part of the neighbours' states, so its weight in the filled states and at the Fermi level can be too high."], "caution": "The crystal's structure or ground state is in some doubt; see the notes after the results.", "values": {"filled_shells": {"Sc 3d": {"electrons_per_atom": 2.3, "centre_eV": -1.68, "lower_mark_eV": -5.2, "upper_mark_eV": -0.3}, "Zr 4d": {"electrons_per_atom": 3.8, "centre_eV": -1.72, "lower_mark_eV": -5.2, "upper_mark_eV": -0.4}, "Zn 3d": {"electrons_per_atom": 9.9, "centre_eV": -7.38, "lower_mark_eV": -7.7, "upper_mark_eV": -7.0}}, "states_at_the_fermi_level_per_eV_per_atom": 0.54, "mean_states_per_eV_per_atom_in_ranges_from_the_fermi_level": {"−1.5 to 0 eV": 0.62, "−0.3 to 0 eV": 0.5, "0 to 0.3 eV": 0.54, "0 to 1.5 eV": 0.49}, "shares_at_the_fermi_level_percent": {"Sc 3d": 45, "Zr 4d": 29, "Zn 3d": 2, "the rest": 24}, "states_at_the_fermi_level_per_eV_per_atom_of_its_element": {"Sc 3d": 0.98, "Zr 4d": 1.26, "Zn 3d": 0.017}}, "structure": {"cell": {"a": 4.528, "b": 6.458, "c": 9.452}, "sites": [["Sc", "2a", 0, 0, 0], ["Sc", "2b", 0.5, 0, 0.232], ["Zr", "2a", 0, 0, 0.5689], ["Zn", "2b", 0.5, 0, 0.7695], ["Zn", "4d", 0, 0.2139, 0.2949], ["Zn", "4e", 0.5, 0.2678, -0.0131]], "relaxed_in": "r²SCAN", "starting_structure": "a calculated one from the Open Quantum Materials Database"}, "ground_state": {"method": "r²SCAN", "program": "our DFT code", "energy_above_hull_meV_per_atom": 82, "magnetic_order": "none"}, "notes_on_the_results": {"notes": ["Within 1.5 eV of the Fermi level the density of states, per eV and atom and averaged over about 0.1 eV, is highest (0.78) at −0.90 eV. Within 1.5 eV of the Fermi level it is lowest (0.40) at −0.35 eV.", "The remaining notes are on the crystal's structure and ground state.", "The crystal's relaxation moved far from the starting structure."]}, "run_times": {"this_property": ["Our DFT code, r²SCAN single point with density of states (8 atoms, 392 k-points, 2,535-point k-mesh for the density of states): 52 s on 16 vCPUs (Intel Xeon)."]}}